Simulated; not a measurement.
{"defect": "B in place of Si", "passivant": "H", "place": "3.5 Å into the Si from interface 1, Si(001) under Si₄O₅N₂", "stack": "Si₄O₅N₂ on Si(001)", "series": ["H beside an impurity on one Si site of Si (at Si94) in a stack of Si₄O₅N₂ on Si(001), by the impurity", "H beside B on the Si site of Si in a stack of Si₄O₅N₂ on Si(001), by its depth at interface 1, Si(001) under Si₄O₅N₂"], "model": "The clean cell has 236 atoms and is 11.5 × 11.5 Å in the plane. It repeats 18 Å of Si and 11 Å of amorphous Si₄O₅N₂, with no vacuum. In the plane the Si has r²SCAN's lattice constant (a = 5.444 Å). The film is one small, fully bonded network of about 2.4 g/cm³, which stands in for the glass. The channel's atoms with one, two and three bonds to O or N number 4, 4 and 1 at interface 1, and 4, 5 and 3 at interface 2. The cell is one of 48 networks that were annealed by switching bonds under a model of springs, with six H atoms on chosen sorts of site. The learned potential PET-MAD relaxed the lowest, and r²SCAN chose among eight for a low energy, a clean gap, a small field in the channel and a usual density. The cell was aged until 47 anneals and pushes with PET-MAD proposed nothing that r²SCAN put 0.01 eV lower. r²SCAN then relaxed its atoms and its period. A real interface has many local structures, and this is only one.", "method": "Plane-wave PAW DFT in our DFT code, with waves that fade out about a cutoff of 510 eV and end at 561, the one k-point (¼, ¼, ¼) and 0.01 eV of Gaussian smearing. The meta-GGA r²SCAN and the screened hybrid HSE06 each relaxed all the atoms, at a fixed lattice. The learned potential PET-MAD, which knows no charge, relaxed 46 starts of the bare defect and 74 with the passivant, and proposed their forms. Rough neutral single points, and then the relaxed states' orbitals, suggested which charges could be stable with the Fermi level between about -0.3 and 1.4 eV on HSE06's scale below. No charge past ±4 was tried, nor past ±2 in a cell that differs from the clean one only by an O atom or an added H. r²SCAN relaxed the likeliest forms, and any that were built by rule, with the charge +1, 0 or −1 when bare and 0, −1 or −2 with the passivant. In each charge that the bare defect or the passivated one held, it also relaxed any new form among the lowest two that another learned potential found from those forms and 32 or more distortions. For the bare and the passivated defect that search had two rounds, whose starts and forms are counted together, repeats included. The second had more and other distortions, and handed up to twice as many forms to r²SCAN. HSE06 relaxed the lowest of them, and further starts. Each charge's lowest state was then solved again with a free spin and a search for lower electronic states. A charge counts only if it stays at the defect, and its periodic images are removed by this study's own solution of Komsa and Pasquarello's model for layered dielectrics. The single points are only of the charges that HSE06 holds. So small a cell can't show a shallow level. A layer's band edges are calculated apart, in the same functional on a k-mesh, and lined up by the potential at its inner atoms. They are the bulk material's, and lack a thin layer's confinement, though a monolayer's are those of the lone sheet. A crystal's have r²SCAN's shift from spin–orbit coupling, which nothing else has, and a glass's lie in the tails of its bands. No energy has vibrations or temperature.", "known_errors": "Against 10 measured activation energies of H₂'s reaction with dangling bonds and of the H's loss, with zero-point terms, HSE06 was 0.35 eV off on average (16% of their size). That missed our marks, but beat predicting no change between like cases. The others' mean misses were: HISS 0.36 eV (17%), r²SCAN 0.39 eV (18%). At the Si and Ge of a channel, its barriers counted from H₂ in the gas were on average 0.33 eV too low (21%), and its energies to free an H atom 0.48 eV too high (18%). Some of the measured barriers count from H₂ dissolved in the oxide, which could move that first error by 0.1 eV (6%) either way. Those are all in Si, SiGe, SiC or SiO₂, and no other material's, passivant's or step's energy was checked. r²SCAN's anharmonic X–H stretches were on average 2.6% from 12 measured ones, some of them on free surfaces. That failed our check, as it did no better between like cases than predicting no change. Against 10 measured levels of dangling bonds at Si and SiC under SiO₂, HSE06 was 0.58 eV off on average (28% of the gap). That failed our check, as it did no better between like cases than predicting no change. On Si its +1/0 levels were on average 0.31 eV too low (28%), and its 0/−1 levels 0.13 eV too high (12%). On SiC those of a C adatom over a second-layer C, which may not be the measured centre, were 2.01 eV too high (62%). Against 46 measured levels of main-group defects in bulk crystals, placed in the middle of such stacks' channels, HSE06 gave a value for 43, and was 0.13 eV off on average (7% of the gap). That missed our marks, but beat predicting no change between like cases. Against 24 measured levels of transition metals placed likewise, HSE06 was 0.18 eV off on average (13% of the gap). That passed our check. Against 9 measured levels in insulators, which are less surely assigned, HSE06 gave a value for 7, and was 0.54 eV off on average (8% of the insulator's calculated gap), mostly too low. That missed our marks, but beat predicting no change between like cases. Against 36 measured valence offsets at insulators, HSE06 was 0.73 eV off on average (36% of their size), mostly too low. That missed our marks, but beat predicting no change between like cases. HSE06's isotropic hyperfine couplings were a median of 22% from 9 measured ones. That missed our marks, but beat predicting no change between like cases. A 4×4 k-mesh moved r²SCAN's formation energies of seven defects by up to 0.03 eV (about 1%) in a stack on Si that is 12 Å wide, and a Si vacancy's by 0.18 eV (about 5%) in one of 11 Å. The search for forms had one round unless the method says two, and it can miss a lower one, above all in a glass. After one round, a harder search put some charge over 0.1 eV lower in r²SCAN in 18 of 70 random defects, by 0.55 eV on average (19% of those formation energies) and up to 1.3. After two, a third round did so in 8 of 50 others, by 0.47 eV on average (23% of those formation energies) and up to 1.0. A state with fewer than two unpaired electrons had our DFT code's light search for lower electronic states, and its standard one lowered none of 180 such states. In 139 defects, VASP's r²SCAN levels on the same structures differed by 0.02 eV on average (0.8% of the first layer's HSE06 gap). In 73 cases drawn at random, a wider search from another seed found a passivated form over 0.1 eV lower in r²SCAN for 21, by up to 3.44 eV (74% of its binding energy). In 69 cases, VASP's r²SCAN binding energy on the same structures differed by 0.03 eV on average (0.5%).", "notes": ["The lone interstitial: In HSE06's charge +1 it brings the new bonds Si75–H237 and Si84–H237. In HSE06's charge −1 it brings the new bond Si75–H237.", "Bare: None of the other charges that were tried gave HSE06 a deep level in that range. This cell can't show a shallow level.", "With the passivant: At a level outside the gap of Si, one of the two charges would in time give its carrier to those bands. It stays at the defect here, since this thin cell's gap is wider or its own atoms hold it.", "The interstitial H that some binding energies count from isn't at the named place in every charge. In HSE06 its charge −1 lies 7.4 Å into the Si."], "conventions": "Edges, levels and orbitals count from each functional's own valence edge of Si, where that layer comes nearest to the bare defect, though a lone interstitial inside that layer counts from the edge at its own place. A built-in field makes that edge vary with depth, which moves any energy that changes the charge. A binding energy is what it takes to remove the passivant, and a reaction energy is negative where passivation gives energy off. An energy at an edge or at mid-gap has the Fermi level there in Si, and each defect in its lowest held charge. Atoms keep their numbers in the clean stack, added ones follow those, and z runs across the layers. Each near atom is at its periodic image nearest the defect, so a bond may cross the cell's edge. An IAO charge is an atom's charge in our DFT code's intrinsic atomic orbitals.", "band_edges_eV": {"HSE06": {"Si": {"valence": 0.0, "conduction": 1.13}, "amorphous Si₄O₅N₂": {"valence": -2.5, "conduction": 3.5}}, "HISS": {"Si": {"valence": 0.0, "conduction": 1.41}, "amorphous Si₄O₅N₂": {"valence": -2.83, "conduction": 4.03}}, "TASK": {"Si": {"valence": 0.0, "conduction": 1.0}, "amorphous Si₄O₅N₂": {"valence": -2.38, "conduction": 4.24}}, "r²SCAN": {"Si": {"valence": 0.0, "conduction": 0.76}, "amorphous Si₄O₅N₂": {"valence": -2.11, "conduction": 2.93}}, "G₀W₀ from HSE06, in the bulk crystal, on HSE06's scale, with no like correction to the defect's levels": {"known_error": "G₀W₀'s edges aren't shown to be better than the hybrids'. It has no vertex terms or vibrations, its gap of Si is 1.41 eV, or 26% over the 1.12 measured at room temperature, and a start from r²SCAN made seven crystals' gaps 6 to 15% narrower.", "Si": {"valence": -0.55, "conduction": 0.86}}}, "binding_energy_eV": {"against a free H atom": {"with both in charge −1": {"HSE06": 1.21, "HISS": 1.22, "r²SCAN": 1.4}, "at the valence edge": {"HSE06": 2.62, "HISS": 2.94, "r²SCAN": 2.47}, "at mid-gap": {"HSE06": 2.06, "HISS": 2.24, "r²SCAN": 2.1}, "at the conduction edge": {"HSE06": 1.5, "HISS": 1.54, "r²SCAN": 1.72}}, "against interstitial H, as found at one place 5.5 Å into the Si": {"at the valence edge, where HSE06 gives that the charge +1": {"HSE06": 1.07, "r²SCAN": 1.05}, "at mid-gap, where HSE06 gives that the charge +1": {"HSE06": 1.07, "r²SCAN": 1.05}, "at the conduction edge, where HSE06 gives that the charge −1": {"HSE06": 0.48, "r²SCAN": 0.74}}}, "reaction_energy_at_mid-gap_eV": {"exchanging atoms with H₂ molecules": {"HSE06": 0.21, "HISS": 0.02, "r²SCAN": 0.24}}, "effect on the gap of Si": {"bare, it has the charge −1 across the gap, as a fixed charge or an ionised acceptor; with the passivant, it is neutral across the gap": ["HSE06", "HISS", "TASK", "r²SCAN"]}, "lowest_held_charges_as_the_Fermi_level_rises_through_that_gap": {"bare": {"HSE06": ["−1"], "HISS": ["−1"], "TASK": ["−1"], "r²SCAN": ["−1"]}, "passivated": {"HSE06": ["0"], "HISS": ["0"], "TASK": ["0"], "r²SCAN": ["0"]}}, "charge_transition_levels_eV": {"bare": "No deep level was found.", "passivated": {"0/−1": {"HSE06": 1.41, "HISS": 1.72, "TASK": 1.21, "r²SCAN": 1.07}}}, "agreement_of_the_functionals": {"spread_of_the_binding_energy_at_mid-gap": "0.18 eV, or 9% of HSE06's binding energy", "all_give_the_reaction_with_the_elements_one_sign": true}, "bare_at_mid-gap_in_HSE06": [{"charge": "−1", "net_spin_moment_mu_B": 0, "atoms": [{"atom": "B237", "bonds_angstrom": {"Si84": 2.096, "Si104": 2.104, "Si82": 2.129, "Si102": 2.143}, "bond_angles_degrees": [107.0, 107.5, 109.0, 109.7, 110.4, 113.1], "iao_charge": -0.75}], "new_bonds_angstrom": {"Si82–B237": 2.13, "Si84–B237": 2.1, "Si102–B237": 2.14, "Si104–B237": 2.1}, "largest_move_of_a_host_atom_angstrom": {"within 5 Å": 0.28, "beyond": 0.07}, "included_correction_for_periodic_images_eV": 0.06}], "passivated_in_HSE06": [{"charge": "0", "net_spin_moment_mu_B": 0, "atoms": [{"atom": "B237", "bonds_angstrom": {"H238": 1.374, "Si84": 2.077, "Si104": 2.081, "Si82": 2.103}, "bond_angles_degrees": [96.4, 107.1, 108.9, 113.2, 113.7, 115.7], "iao_charge": -0.58}, {"atom": "H238", "bonds_angstrom": {"B237": 1.374, "Si102": 1.648}, "bond_angles_degrees": [161.2], "iao_charge": -0.03}], "new_bonds_angstrom": {"Si82–B237": 2.1, "Si84–B237": 2.08, "Si102–H238": 1.65, "Si104–B237": 2.08, "B237–H238": 1.37}, "largest_move_of_a_host_atom_angstrom": {"within 5 Å": 0.24, "beyond": 0.06}, "included_correction_for_periodic_images_eV": 0.0, "near_atoms_angstrom": {"B237": [0.01, 0.5, -0.47], "H238": [-0.01, -0.5, 0.47], "Si104": [0.02, 2.09, 0.87], "Si102": [0.03, -1.99, 1.16], "Si84": [1.75, 0.34, -1.6], "Si82": [-1.74, 0.29, -1.62], "Si95": [-0.01, -3.62, -0.54], "Si113": [1.83, 2.24, 2.45], "Si112": [-1.92, 2.45, 2.17], "O207": [1.62, 0.85, 3.37], "Si91": [-3.81, 0.21, -0.41], "Si96": [3.8, 0.4, -0.3], "Si110": [-2.08, -2.4, 2.15], "Si111": [2.13, -2.47, 2.16], "Si75": [1.85, -1.51, -3.15], "Si74": [-1.93, -1.61, -3.09], "Si97": [-0.04, 4.1, -0.37], "Si77": [1.85, 2.15, -3.12], "Si76": [-1.93, 2.14, -3.09]}}, {"charge": "−1", "net_spin_moment_mu_B": 1, "atoms": [{"atom": "B237", "bonds_angstrom": {"H238": 1.282, "Si104": 2.062, "Si84": 2.063, "Si102": 2.087}, "bond_angles_degrees": [100.7, 101.9, 103.4, 111.9, 115.5, 120.1], "iao_charge": -0.72}, {"atom": "H238", "bonds_angstrom": {"B237": 1.282}, "iao_charge": 0.01}, {"atom": "Si82", "bonds_angstrom": {"Si76": 2.313, "Si91": 2.32, "Si74": 2.323}, "bond_angles_degrees": [113.5, 114.8, 115.3], "iao_charge": 0.02, "iao_charge_in_the_clean_stack": 0.01}], "new_bonds_angstrom": {"Si84–B237": 2.06, "Si102–B237": 2.09, "Si104–B237": 2.06, "B237–H238": 1.28}, "largest_move_of_a_host_atom_angstrom": {"within 5 Å": 0.36, "beyond": 0.07}, "hirshfeld_spins": {"Si82": 0.3, "B237": 0.11}, "hyperfine_couplings_MHz": [{"atom": "Si82", "isotope": "Si-29", "isotropic": -218.8, "principal_values": [-304.7, -176.3, -175.4]}, {"atom": "B237", "isotope": "B-11", "isotropic": 82.7, "principal_values": [73.3, 73.7, 101.2]}, {"atom": "Si67", "isotope": "Si-29", "isotropic": -27.4, "principal_values": [-32.0, -26.1, -24.0]}, {"atom": "H238", "isotope": "H-1", "isotropic": -5.4, "principal_values": [-22.6, -22.0, 28.3]}], "localised_orbitals": [{"eV": 1.14, "spin": "up", "filling": 1.0, "share_on_the_near_atoms": 0.63, "largest_shares": {"Si82": 0.24, "H238": 0.09, "B237": 0.09, "Si76": 0.04}}], "included_correction_for_periodic_images_eV": 0.05}], "hydrogen's_vibrations_in_r²SCAN": {"charge": "0", "harmonic_modes_of_its_H_with_all_other_atoms_held_per_cm": [527, 600, 1695], "their_zero_point_energy_eV": {"H": 0.175, "D": 0.124}}, "higher_forms_with_the_passivant": {"charge 0": {"r²SCAN": [{"eV_higher": 0.12, "net_spin_moment_mu_B": 0, "new_bonds_angstrom": {"Si82–H238": 1.64, "Si84–B237": 2.08, "Si102–B237": 2.12, "Si104–B237": 2.09, "B237–H238": 1.37}}, {"eV_higher": 0.24, "net_spin_moment_mu_B": 0, "new_bonds_angstrom": {"Si82–B237": 2.11, "Si84–B237": 2.09, "Si102–B237": 2.11, "Si104–H238": 1.61, "B237–H238": 1.38}}, {"eV_higher": 0.31, "net_spin_moment_mu_B": 0, "new_bonds_angstrom": {"Si82–B237": 2.14, "Si84–B237": 2.11, "Si102–B237": 2.07, "Si102–H238": 1.63, "Si104–B237": 2.11, "Si110–H238": 1.61}, "broken_bonds_angstrom": {"Si102–Si110": 3.19}}, {"eV_higher": 0.49, "net_spin_moment_mu_B": 0, "new_bonds_angstrom": {"Si82–B237": 2.13, "Si84–B237": 2.1, "Si97–H238": 1.59, "Si102–B237": 2.15, "Si104–B237": 2.03, "Si104–H238": 1.63}, "broken_bonds_angstrom": {"Si97–Si104": 3.21}}, {"eV_higher": 0.62, "net_spin_moment_mu_B": 0, "new_bonds_angstrom": {"Si82–B237": 2.14, "Si84–B237": 2.13, "Si102–B237": 2.17, "Si104–H119": 1.72, "Si104–B237": 2.08, "Si112–H238": 1.48}, "broken_bonds_angstrom": {"Si104–Si112": 2.87}}]}, "charge −1": {"r²SCAN": [{"eV_higher": 0.31, "net_spin_moment_mu_B": 1, "new_bonds_angstrom": {"Si82–B237": 2.08, "Si84–B237": 2.07, "Si102–B237": 2.09, "Si104–H238": 1.76, "B237–H238": 1.31}}, {"eV_higher": 0.74, "net_spin_moment_mu_B": 1, "new_bonds_angstrom": {"Si82–B237": 2.11, "Si84–B237": 2.08, "Si102–B237": 2.12, "Si104–B237": 2.08, "Si104–H238": 1.53}, "broken_bonds_angstrom": {"Si97–Si104": 3.18}}]}}, "run_times": ["r²SCAN relaxation in our DFT code, 33 runs (236 to 237 atoms): 60 to 641 s each on 16 vCPUs (AMD EPYC, AMD EPYC 9755, AMD EPYC 9R45, Intel Xeon, Intel Xeon 6975P-C).", "search of the defect's forms with the learned potential PET-MAD, 6 runs (236 to 237 atoms): 170 to 460 s each on 16 vCPUs (AMD EPYC, Intel Xeon).", "r²SCAN single point with a search for lower states in our DFT code, 4 runs (236 to 237 atoms): 93 to 255 s each on 16 vCPUs (AMD EPYC, Intel Xeon).", "r²SCAN rough single points on the proposed forms in our DFT code, 13 runs (236 to 237 atoms): 41 to 181 s each on 16 vCPUs (AMD EPYC, Intel Xeon, Intel Xeon 6975P-C).", "r²SCAN relaxation in our DFT code, 38 runs (236 to 237 atoms): 11 to 23 s each on one H100.", "relaxations with a learned potential, and not DFT, 14 runs (236 to 237 atoms): 3 to 9 s each on one shared H100.", "r²SCAN single point with a search for lower states in our DFT code, 4 runs (236 to 237 atoms): 11 to 15 s each on one H100.", "HSE06 relaxation in our DFT code, 4 runs (236 to 237 atoms): 244 to 1,183 s each on 16 vCPUs (AMD EPYC, Intel Xeon).", "HSE06 single point with a search for lower states in our DFT code (236 atoms): 29 s on one H200.", "HSE06 relaxation in our DFT code, 6 runs (236 to 237 atoms): 15 to 32 s each on one H100.", "HSE06 single point with a search for lower states in our DFT code, 3 runs (236 to 237 atoms): 31 to 36 s each on one H100.", "HISS single point with a search for lower states in our DFT code, 3 runs (236 to 237 atoms): 45 to 48 s each on one H100.", "HISS single point with a search for lower states in our DFT code (236 atoms): 48 s on one H200.", "TASK single point with a search for lower states in our DFT code, 3 runs (236 to 237 atoms): 11 to 20 s each on one H100.", "TASK single point with a search for lower states in our DFT code (236 atoms): 90 s on 16 vCPUs (AMD EPYC).", "r²SCAN displacements of hydrogen in our DFT code (237 atoms): 244 s on 16 vCPUs (AMD EPYC 9755).", "HSE06 single point with a search for lower states in our DFT code, 3 runs (237 atoms): 713 to 1,080 s each on 32 vCPUs (Intel Xeon)."]}